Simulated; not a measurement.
{"formula": "Rb2C2O4", "space_group": "Pbam", "property": "Seebeck coefficient against doping and temperature", "of": {"carriers": "electrons"}, "method": {"name": "Boltzmann equation at a constant relaxation time, on HSE06's bands with spin–orbit coupling", "program": "The DFT code and BoltzTraP2 26.3.1", "known_error": "In our only tests with gaps over 1 eV in r²SCAN, on three oxides and TiCoSb, whose gaps reach 2.2 eV, it fell short of all 14 measured coefficients, typically by a third. Our tests had bands that were fitted to HSE06's levels at fewer k-points. Our checks add no k-points between the lines that a note describes, so a value can occasionally be off by several times what they show, above all where many bands cross near an edge, as in a supercell."}, "notes": ["Each mass is that of one parabolic band with as many electrons and the same conductivity or Seebeck coefficient.", "The values without an axis are for grains of all orientations side by side.", "While one sign of carrier conducts, the coefficient depends on how the relaxation time changes with energy, and not on its length. The second set of values has scattering in proportion to the density of states, which in doped crystals missed measurements by more, nearly always falling short, and sometimes had the wrong sign.", "The highest power factor is sought among the dopings of 10¹⁷ to 10²¹ per cm³ that give the coefficient the carriers' own sign, and leave the Fermi level within 0.5 eV of the gap.", "Doping only moves the Fermi level in the static crystal's bands, which is crude at 10²¹ per cm³. Phonon drag and polarons are left out, and whether the crystal can be so doped or so heated isn't calculated.", "The remaining notes are on the crystal's structure and ground state.", "The gap in r²SCAN is typically 20 to 30% too narrow, by our tests."], "values": {"net_doping_per_cm3": [1e+18, 1e+19, 1e+20, 1e+21], "seebeck_coefficient_microvolt_per_K": {"300 K": [-540, -343, -161, -48], "600 K": [-635, -438, -246, -91], "900 K": [-692, -494, -299, -125]}, "seebeck_coefficient_with_scattering_by_density_of_states_microvolt_per_K": {"300 K": [-488, -292, -114, -4], "600 K": [-573, -375, -184, -32], "900 K": [-627, -429, -234, -69]}, "seebeck_coefficient_by_axis_microvolt_per_K": {"a": {"300 K": [-537, -340, -158, -42], "600 K": [-627, -429, -236, -71], "900 K": [-672, -474, -277, -90]}, "b": {"300 K": [-533, -336, -153, null], "600 K": [-612, -414, null, null], "900 K": [null, null, null, null]}, "c": {"300 K": [-545, -349, -167, -62], "600 K": [-652, -455, -264, -116], "900 K": [-719, -521, -327, -155]}}, "conductivity_over_relaxation_time_1e18_per_ohm_m_s": {"300 K": [0.019, 0.19, 1.8, 14], "600 K": [0.017, 0.17, 1.6, 13], "900 K": [0.014, 0.14, 1.4, 11]}, "conductivity_over_relaxation_time_by_axis_1e18_per_ohm_m_s": {"a": {"300 K": [0.02, 0.2, 1.9, 14], "600 K": [0.017, 0.17, 1.7, 12], "900 K": [0.014, 0.14, 1.3, 9.5]}, "b": {"300 K": [0.013, 0.13, 1.2, null], "600 K": [0.01, 0.1, null, null], "900 K": [null, null, null, null]}, "c": {"300 K": [0.024, 0.24, 2.4, 21], "600 K": [0.023, 0.23, 2.2, 21], "900 K": [0.021, 0.21, 2.1, 20]}}, "fermi_level_above_the_conduction_band_bottom_eV": {"300 K": [-0.1, -0.04, 0.04, 0.21], "600 K": [-0.25, -0.13, 0.0, 0.19], "900 K": [-0.44, -0.26, -0.07, 0.16]}, "conductivity_mass_in_electron_masses": {"300 K": [1.5, 1.5, 1.5, 2.0], "600 K": [1.7, 1.7, 1.7, 2.3], "900 K": [2.0, 2.0, 2.0, 2.5]}, "seebeck_mass_in_electron_masses": {"300 K": [1.4, 1.4, 1.5, 1.6], "600 K": [1.5, 1.5, 1.5, 1.6], "900 K": [1.6, 1.6, 1.6, 1.6]}, "highest_power_factor_over_relaxation_time_1e10_W_per_m_K2_s": {"300 K": 4.8, "600 K": 12, "900 K": 19}, "doping_at_that_power_factor_per_cm3": {"300 K": 1e+20, "600 K": 4e+20, "900 K": 6e+20}, "seebeck_coefficient_at_that_power_factor_microvolt_per_K": {"300 K": -135, "600 K": -150, "900 K": -164}, "gap_of_these_bands_eV": 4.69}, "structure": {"cell": {"a": 6.307, "b": 11.304, "c": 3.601}, "sites": [["Rb", "4g", 0.0957, 0.1514, 0], ["C", "4h", 0.0682, 0.4411, 0.5], ["O", "4h", 0.0325, 0.6549, 0.5], ["O", "4h", 0.2338, 0.9524, 0.5]], "relaxed_in": "r²SCAN", "starting_structure": "a calculated one from the Materials Project"}, "ground_state": {"method": "r²SCAN", "program": "dft", "energy_above_hull_meV_per_atom": 29, "magnetic_order": "none"}, "notes_on_the_results": {"notes": ["HSE06's levels were calculated at every k-point. A rough fit to them, from r²SCAN's bands, served only to choose the first of those k-points.", "The bands have a gap of 4.69 eV, against a gap of 3.41 eV in r²SCAN with spin–orbit coupling.", "Within 0.3 eV of their bottom, the conduction bands have minima at the zone-boundary point k = (0, 0, 0.5) (one valley). Here k is in the reciprocal axes of the conventional cell. Valleys with a barrier of under 15 meV between them count as one. Where two bands cross, the interpolation can make the crossing look like a valley.", "The sums count the calculated bands' states within 1.2 eV of the band edges, with BoltzTraP2's limit on the Fermi function's argument (fd._FD_XMAX) set to 60. For the second set, our script finds the mean squared velocity at each energy in bins of 0.005 meV, on up to eight randomly shifted k-meshes.", "BoltzTraP2 interpolated the bands from 245 k-points that symmetry leaves distinct, and misses further points near the edges by about 1 meV. The crystal's lattice planes lie up to 11.3 Å apart, so each k-point near a band edge was put on a line of 12 across the zone, at right angles to those planes. As a check, the sums were repeated with lines of half as many, and with a Fourier series that is smoother from one line to the next, each time with other random shifts. That changes the given tables of Seebeck coefficients and conductivities by 5% or less, with a coefficient's size taken as at least 86 μV/K and at most 500. Any that it changes by over 5%, or doesn't give, is null, as is an axis's coefficient wherever its conductivity is. So is any mass or power factor that rests on one, or itself changes by over 10%, or whose best doping isn't settled."]}, "run_times": {"this_property": ["r²SCAN+SOC single point with band energies, 5 runs (16 atoms, 36 k-points): from 5 s (bands at 9 k-points) to 14 s (bands at 16 k-points) on 16 vCPUs, summing to 49 s.", "Gaussian-process model of a hybrid's correction to the bands, 4 runs: 1 to 2 s each on 4 vCPUs (AMD EPYC), summing to 7 s.", "HSE06+SOC single point with band energies, 3 runs (16 atoms, 20 k-points, light settings): from 36 s (bands at 12 k-points) to 2.1 min (bands at 18 k-points) on 16 vCPUs, summing to 3.4 min.", "HSE06+SOC single point with band energies, 2 runs (16 atoms, 20 k-points, light settings): 15 min (bands at 143 k-points) and 18 min (bands at 154 k-points) on 16 vCPUs (Intel Xeon).", "BoltzTraP2, band interpolation and Boltzmann transport, 3 runs (16 atoms, 10 bands): from 19 s (130 irreducible k-points) to 23 s (245 irreducible k-points) on 4 vCPUs (AMD EPYC), summing to 63 s.", "BoltzTraP2, band interpolation and search for valleys (16 atoms, 10 bands, 86 irreducible k-points): 3 s on 4 vCPUs (AMD EPYC).", "Together these used 10 vCPU-hours."]}}